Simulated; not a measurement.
{"formula": "SrY(BO3)2", "space_group": "R-3", "property": "magnetic ground state among collinear orders", "method": {"name": "r²SCAN", "program": "dft", "known_error": "On oxides and halides that come out as metals without a U in our tests, it told rightly whether a magnet has a net moment or is an antiferromagnet in 25 of 44, and gave moments to 32 of 38 that have no magnetic order. Its competing phases and elements may have used any of our builds. Put on one zero, their energies agreed within 0.13 meV per atom in nine of ten, but about one magnetic run in fifty ended in another state."}, "notes": ["The moments are spins alone, and a site's is that within a sphere whose radius is about 0.4 of its atom's shortest bond.", "r²SCAN can give a metal moments that are too large, or that the real one lacks, and can choose the wrong order."], "caution": "Some of these results are doubtful; see the notes after them.", "values": {"magnetic_order": "ferromagnetic", "kind_of_order_is_decided_in_this_method": false, "net_moment_μB_per_formula_unit": 1.0, "magnetisation_T": 0.088, "site_moments_μB": {"O": 0.11}, "spin_polarisation_at_fermi_level_percent": -100, "whole_band_gap_of_the_insulating_spin_eV": 6.14, "list_of_orders": [{"order": "parallel spins", "energy_meV_per_magnetic_atom": 0}, {"order": "no moments", "energy_meV_per_magnetic_atom": 22}]}, "structure": {"cell": {"a": 5.124, "c": 17.568}, "sites": [["Sr", "3a", 0, 0, 0], ["Y", "3b", 0, 0, 0.5], ["B", "6c", 0, 0, 0.244], ["O", "18f", 0.0295, 0.2804, 0.2445]], "relaxed_in": "r²SCAN", "starting_structure": "a calculated one from the Alexandria database"}, "ground_state": {"method": "r²SCAN", "program": "dft", "energy_above_hull_meV_per_atom": 117}, "notes_on_the_results": {"notes": ["By their coarse meshes of k-points, the list's energies can be several meV off.", "The polarisation is averaged over about 0.1 eV, and is negative since it favours the minority spin.", "The magnetic order is undecided, since a rougher run with opposed spins, which are slight within the atomic spheres, ended near or below parallel spins and wasn't followed up. The values are for the lowest of the other states.", "No state is clearly lower than this one, of those found from seven collinear starts. The list's distances and energies, per O, are from rougher runs with fewer k-points, on the structure relaxed from parallel spins. With the full k-points, and relaxed only where that promised a gain, the best other state lies 22 meV per O higher. One rougher run, whose opposed spins are slight within the atomic spheres, ended 1.8 meV per O above parallel spins, and isn't counted among the other states. So parallel spins may lead by less or not at all.", "It is a half-metal, with its gap in the majority spin. The crystal's carriers and moments are those of holes in its anions' p bands. A functional without exact exchange spreads such holes too far, and so can a hybrid on the same symmetric structure. A real crystal would probably trap them, on single anions or in bonds between two, and not be a magnetic metal."]}}